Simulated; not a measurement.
{"formula": "BaZrO3", "space_group": "Pm-3m", "property": "relaxed structure and ground state", "method": {"name": "r²SCAN+D4", "program": "dft", "in_general": "The crystal is relaxed with density functional theory in a plane-wave PAW code, using r²SCAN+D4, with spin. That is r²SCAN, a meta-GGA functional, with the D4 correction for dispersion forces. DFT starts from a learned potential's guess (PET-MAD or PET-OMat) where that lies near the starting structure, and from the starting structure too where the guess goes far. A few collinear magnetic orders are tried wherever a moment survives, and the relaxation keeps the starting symmetry unless such an order lowers it. All this is at 0 K, for perfectly ordered crystals, without zero-point energy, spin–orbit coupling or a Hubbard U. D4 adds an attraction between pairs of atoms, whose strength goes by their elements, their numbers of neighbours and their estimated charges, and a term for triples. For many elements the pairs' strength can change abruptly with the number of neighbours, which put steps of up to 40 meV per atom in the energies of their measured crystals as we scaled the cells. Such steps turned up with Be, Na, Mg, K, Ca, Cr, Mn, Fe, Co, Ni, Rb, Sr, Tc, Ru, Pd, In, Sn, Cs, Ba, Eu, Re, Os, Tl and Pb, though seldom with some of them. Smaller ones, of up to about 7 meV per atom, also turned up with some of the other elements, most often Mo and W."}, "notes": ["The dispersion term of r²SCAN+D4 can change abruptly with an atom's number of neighbours. As we scaled measured crystals' cells, this put steps of up to 10 meV per atom in the energies of some with Ba. We didn't check this crystal or its elements' references for such a step. One could make its cell and energy wrong."], "values": {"volume_Å3_per_atom": 14.8, "density_g_per_cm3": 6.21, "formation_energy_eV_per_atom": -3.646, "band_gap_eV": 3.75, "least_direct_gap_eV": 3.97, "magnetic_order": "none"}, "structure": {"cell": {"a": 4.198}, "sites": [["Ba", "1a", 0, 0, 0], ["Zr", "1b", 0.5, 0.5, 0.5], ["O", "3c", 0, 0.5, 0.5]], "relaxed_in": "r²SCAN+D4", "starting_structure": "a measured one from the Crystallography Open Database", "before_relaxation": {"space_group": "Pm-3m", "cell": {"a": 4.191}, "sites": [["Ba", "1a", 0, 0, 0], ["Zr", "1b", 0.5, 0.5, 0.5], ["O", "3c", 0, 0.5, 0.5]]}}, "measured": ["Measured at an unlisted temperature: a = 4.191 Å (Levin et al., Journal of Solid State Chemistry 175, 170, 2003; COD 1532743). The relaxed volume is 0.5% larger."], "notes_on_the_results": {"notes": ["Relaxed BaZrO₃: space group Pm-3m, 5 atoms in the primitive cell, 14.80 Å³ per atom, 6.21 g/cm³", "Neighbours: Ba has 12 O at 2.97 Å [BaO₁₂ cuboctahedron]. Zr has 6 O at 2.10 Å [ZrO₆ octahedron]. O has 2 Zr at 2.10 Å (180° apart) and 4 Ba at 2.97 Å. The shortest Ba–Zr distance is 3.64 Å.", "Formation energy: −3.646 eV per atom, from bcc Ba (space group Im-3m), ω-Zr (space group P6/mmm; r²SCAN+D4 puts this form 13 meV per atom lower than hcp Zr) and O₂ molecules.", "Magnetism: no moments survive from a start with parallel spins.", "Band gap (r²SCAN+D4): 3.75 eV, indirect, from R to Γ. The least direct gap is 3.97 eV, at Γ."]}, "run_times": {"this_calculation": ["r²SCAN+D4 single point, 2 runs (5 atoms): 2 s (500 k-points) and 15 s (128 k-points, spin-polarised) on 4 vCPUs (Intel Xeon).", "r²SCAN+D4 relaxation (5 atoms, 128 k-points, 4 steps): 4 s on 4 vCPUs (Intel Xeon).", "r²SCAN+D4 single point with band energies, 2 runs (5 atoms, 128 k-points): 2 s (bands at 49 k-points) and 2 s (bands at 4 k-points) on 4 vCPUs (Intel Xeon).", "Together these used 1.7 vCPU-minutes."]}}